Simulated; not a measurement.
{"formula": "C7H6AgClO3", "space_group": "C2/c", "property": "orbital make-up of the electronic states", "method": {"name": "r²SCAN+rVV10, with Löwdin's projections of the states", "program": "our DFT code", "known_error": "In our tests on 61 crystals, our DFT code and VASP agreed within 0.05 eV on a centre and 1 point on a share nine times in ten, but another choice of orbitals often changes a share by 10 to 60% of itself, and typically moves a centre by 0.1 eV, or by 0.3 for an early metal's d and 0.7 for a metal's p."}, "notes": ["Our DFT code projects the states on free atoms' orbitals, made orthogonal by Löwdin's method, and our own script averages over energy, so counts and shares are approximate.", "A shell's centre is the mean energy of the middle 80% of its filled states, over all its element's atoms, and its marks are the means around their 10% and 90% points. Its count includes its share of the bonds, so a formally empty shell has one too.", "What a shell has below the lowest energy that is counted, as in the 2s bands of N, O and F, is left out, so its count can be short.", "Energies are from the valence-band top, and states are counted down to −12 eV. A shell may have gaps between its marks, so its centre is a mean and needn't be a level. Weight in a distant band can pull a mark far out, and the centre too.", "The shares of the highest filled and the lowest empty state are means over any states that are degenerate with them. Those within 0.3 eV can differ, since a flatter band nearby can outweigh that state.", "The rest of the states lies in shells that aren't named, such as most elements' outer s, or in no orbital, as between the atoms. Most metals' empty p shells aren't projected on, so their neighbours' counts and shares take in part of that weight.", "The remaining notes are on the crystal's structure and ground state.", "r²SCAN+rVV10 puts Cu's and Ag's filled d levels too high, so such a compound's gap is typically 0.6 to 1.1 eV too narrow, and can close."], "values": {"filled_shells": {"Ag 4d": {"electrons_per_atom": 9.8, "centre_eV": -2.46, "lower_mark_eV": -3.9, "upper_mark_eV": -1.1}, "H 1s": {"electrons_per_atom": 0.6, "centre_eV": -6.35, "lower_mark_eV": -9.9, "upper_mark_eV": -3.3}, "C 2p": {"electrons_per_atom": 2.7, "centre_eV": -4.92, "lower_mark_eV": -9.6, "upper_mark_eV": -1.0}, "O 2p": {"electrons_per_atom": 4.8, "centre_eV": -4.11, "lower_mark_eV": -8.1, "upper_mark_eV": -1.2}, "Cl 3p": {"electrons_per_atom": 5.1, "centre_eV": -3.16, "lower_mark_eV": -6.6, "upper_mark_eV": -1.2}}, "shares_within_0.3_eV_of_the_valence_band_top_percent": {"Ag 4d": 49, "O 2p": 36, "C 2p": 4, "the rest": 10}, "shares_within_0.3_eV_of_the_conduction_band_bottom_percent": {"C 2p": 56, "O 2p": 15, "Ag 4d": 4, "Cl 3p": 2, "H 1s": 2, "the rest": 22}, "shares_of_the_highest_filled_state_percent": {"Ag 4d": 51, "O 2p": 37, "C 2p": 3, "the rest": 8}, "shares_of_the_lowest_empty_state_percent": {"C 2p": 49, "O 2p": 17, "Ag 4d": 7, "Cl 3p": 2, "H 1s": 2, "the rest": 24}}, "structure": {"cell": {"a": 35.519, "b": 4.144, "c": 10.961, "beta": 105.78}, "sites": [["Ag", "8f", 0.0055, 0.2388, 0.0996], ["H", "8f", 0.0573, 0.0448, 0.8398], ["H", "8f", 0.0588, 0.3354, 0.3398], ["H", "8f", 0.1135, 0.4034, 0.9794], ["H", "8f", 0.1333, 0.0733, 0.8278], ["H", "8f", 0.1775, 0.4072, 0.4552], ["H", "8f", 0.1979, 0.1119, 0.3053], ["C", "8f", 0.0805, 0.4521, 0.6657], ["C", "8f", 0.1192, 0.343, 0.6539], ["C", "8f", 0.1319, 0.4388, 0.5496], ["C", "8f", 0.1431, 0.1471, 0.7466], ["C", "8f", 0.1675, 0.3332, 0.5358], ["C", "8f", 0.1791, 0.0422, 0.7348], ["C", "8f", 0.1905, 0.1319, 0.628], ["O", "8f", 0.0515, 0.1471, 0.3844], ["O", "8f", 0.0614, 0.3545, 0.0818], ["O", "8f", 0.0685, 0.357, 0.7583], ["Cl", "8f", 0.2336, 0.0191, 0.1066]], "relaxed_in": "r²SCAN+rVV10", "starting_structure": "a measured one from the Crystallography Open Database"}, "ground_state": {"method": "r²SCAN+rVV10", "program": "our DFT code", "energy_above_hull_meV_per_atom": 238, "magnetic_order": "none"}, "notes_on_the_results": {"notes": ["The remaining notes are on the crystal's structure and ground state.", "Its volume ends 11% smaller and its cell's c ends 11% shorter than in the measured structure from which it began. The calculation leaves out thermal and zero-point expansion."]}, "run_times": {"this_property": ["Our DFT code, r²SCAN+rVV10 single point with density of states (72 atoms, 108 k-points, 1,176-point k-mesh for the density of states): 9.4 min on 16 vCPUs (Intel Xeon)."]}}